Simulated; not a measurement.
{"formula": "Ti4Ta2NbMo2", "space_group": "P-1", "property": "plasma frequency and Fermi velocity", "method": {"name": "r²SCAN", "program": "The DFT code and BoltzTraP2 26.3.1", "known_error": "In our tests on 28 metals, its plasma frequencies missed the measured ones by 13% in the median and were mostly too high, most of all in the magnets Fe and FeSn, at 1.7 and 2.6 times the measured."}, "notes": ["The sums over the Fermi surface are at 300 K, without spin–orbit coupling. The plasma frequency is Drude's, unscreened. All electrons are taken to have one mean free path λ, which isn't calculated. Correlations that make electrons heavier are left out."], "caution": "Some of these results are doubtful; see the notes after them.", "values": {"plasma_frequency_eV": 3.93, "rms_fermi_velocity_1e5_m_per_s": 2.95, "resistivity_times_mean_free_path_1e-16_ohm_m2": 10.3, "lowest_plasma_frequency_eV": 3.55, "highest_plasma_frequency_eV": 4.54, "resistivity_times_mean_free_path_along_best_axis_1e-16_ohm_m2": 7.92, "resistivity_times_mean_free_path_along_worst_axis_1e-16_ohm_m2": 12.4}, "structure": {"cell": {"a": 5.341, "b": 5.364, "c": 5.357, "alpha": 94.04, "beta": 93.93, "gamma": 94.09}, "sites": [["Ti", "2i", 0.2447, 0.9083, 0.5579], ["Ti", "2i", 0.4427, 0.7559, 0.091], ["Ta", "2i", 0.096, 0.4405, 0.7596], ["Nb", "1a", 0, 0, 0], ["Mo", "2i", 0.3318, 0.3366, 0.3349]], "relaxed_in": "r²SCAN", "starting_structure": "a calculated one from the Alexandria database"}, "ground_state": {"method": "r²SCAN", "program": "dft", "energy_above_hull_meV_per_atom": 44, "magnetic_order": "none"}, "notes_on_the_results": {"notes": ["The plasma frequency is 4.54 eV at 10° from [111], 3.62 at 15° from [10−1] and 3.55 at 18° from [01−1], with a root mean square of 3.93. On their own k-mesh, these sums have 1.15 states per eV and atom at the Fermi level.", "The resistivity times λ is 7.92 × 10⁻¹⁶ Ω m² at 8° from [111], 11.8 at 18° from [1−1−1] and 12.4 at 10° from [01−1], with a harmonic mean of 10.3.", "A check of the slopes at some points suggests that the interpolation makes the plasma frequency about 3% too low."]}, "run_times": {"this_property": ["r²SCAN single point with band energies, 23 runs (9 atoms, 320 k-points): from 15 s (bands at 271 k-points) to 41 s (bands at 1,421 k-points) on 16 vCPUs (AMD EPYC), summing to 11 min.", "BoltzTraP2, band interpolation and Boltzmann transport, 3 runs (9 atoms): from 4 s (9 bands, 271 irreducible k-points) to 23 s (10 bands, 1,990 irreducible k-points) on 4 vCPUs (AMD EPYC), summing to 32 s.", "BoltzTraP2, band interpolation and Boltzmann transport, 2 runs (9 atoms, 10 bands): 63 s (5,618 irreducible k-points) and 14 min (15,626 irreducible k-points) on 32 vCPUs.", "Together these used 11 vCPU-hours."]}}